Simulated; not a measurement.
{"formula": "Ca3Ir2In3", "space_group": "Pnma", "property": "Bader charges", "method": {"name": "r²SCAN, with Bader's analysis of the density", "program": "our DFT code", "known_error": "In our tests on over 100 crystals, our DFT code's and VASP's mean charges of an element differed by 0.01 e in the median, and by about 0.3 e at most, in perchlorates, where our DFT code's match a calculation with all the electrons."}, "notes": ["Sites are numbered by element in the order of the structure's list, and are given only where an element's atoms differ by 0.05 e or more.", "A Bader charge is not an oxidation state: in a salt it's usually smaller, and in an alloy it also counts how the atoms share the space.", "Our own script averages the atoms' charges, and gives any maximum of the density on a bond between two like atoms of a non-metal or metalloid to those atoms.", "Electrons between the atoms, as in an electride, count as an atom's unless the density has a maximum there.", "The values leave out spin–orbit coupling."], "values": {"mean_charges_e": {"Ca": 1.38, "Ir": -1.8, "In": -0.18}, "charges_of_unlike_sites_e": {"In1": -0.74, "In2": 0.1}, "mean_basin_volumes_Å3": {"Ca": 15.2, "Ir": 32.9, "In": 28.5}}, "structure": {"cell": {"a": 8.203, "b": 16.149, "c": 5.951}, "sites": [["Ca", "4c", 0.1799, 0.25, 0.1329], ["Ca", "8d", 0.0387, 0.1103, 0.5947], ["Ir", "8d", 0.1237, 0.6084, 0.886], ["In", "4c", 0.3365, 0.25, 0.6121], ["In", "8d", 0.1706, 0.0372, 0.1015]], "relaxed_in": "r²SCAN", "starting_structure": "a calculated one from the Alexandria database"}, "ground_state": {"method": "r²SCAN", "program": "our DFT code", "energy_above_hull_meV_per_atom": 35, "magnetic_order": "none"}, "run_times": {"this_property": ["Our DFT code, r²SCAN single point with Bader charges (32 atoms, 126 k-points): 56 s on 16 vCPUs (Intel Xeon)."]}}